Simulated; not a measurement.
{"formula": "Ho6MnBi2", "space_group": "P-62m", "property": "orbital make-up of the electronic states", "method": {"name": "r²SCAN+rVV10, with Löwdin's projections of the states", "program": "our DFT code", "known_error": "In our tests on 61 crystals, our DFT code and VASP agreed within 0.05 eV on a centre and 1 point on a share nine times in ten, but another choice of orbitals often changes a share by 10 to 60% of itself, and typically moves a centre by 0.1 eV, or by 0.3 for an early metal's d and 0.7 for a metal's p."}, "notes": ["Our DFT code projects the states on free atoms' orbitals, made orthogonal by Löwdin's method, and our own script averages over energy, so counts and shares are approximate.", "A shell's centre is the mean energy of the middle 80% of its filled states, over all its element's atoms, and its marks are the means around their 10% and 90% points. Its count includes its share of the bonds, so a formally empty shell has one too.", "Energies are from the Fermi level, and states are counted down to −12 eV, or −17 for Ho 5d, Bi 6s and Bi 6p. A shell may have gaps between its marks, so its centre is a mean and needn't be a level. Weight in a distant band can pull a mark far out, and the centre too.", "Densities of states are of both spins, and are converged to about 5%, except beside narrow peaks and in dips. Those at the Fermi level are averaged over about 0.1 eV, so beside a steep edge they take in its tail.", "The rest of the states lies in shells that aren't named, such as most elements' outer s, or in no orbital, as between the atoms. Most metals' empty p shells aren't projected on, so their neighbours' counts and shares take in part of that weight.", "The d shell of Ho is wide enough to take in part of the neighbours' states, so its weight in the filled states and at the Fermi level can be too high.", "These states are calculated without spin–orbit coupling, which would split Bi 6p.", "The remaining notes are on the crystal's structure and ground state.", "Ho is calculated as trivalent, with its 4f electrons held in the core, so their moment and levels are left out. Its PAW file is pslibrary's, regenerated with an added f projector that was set by agreement with VASP.", "The ground state's values with spin–orbit coupling are our DFT code's without it, plus the changes that VASP finds in r²SCAN, since our DFT code can't add it with our PAW files that hold 4f electrons in the core.", "r²SCAN+rVV10 can give a metal moments that are too large, or that the real one lacks, and can choose the wrong order."], "structure": {"cell": {"a": 8.156, "c": 4.329}, "sites": [["Ho", "3f", 0.3993, 0, 0], ["Ho", "3g", 0.763, 0, 0.5], ["Mn", "1a", 0, 0, 0], ["Bi", "2d", "1/3", "2/3", 0.5]], "relaxed_in": "r²SCAN+rVV10", "starting_structure": "a calculated one from the Materials Project"}, "values": {"filled_shells": {"Ho 5d": {"electrons_per_atom": 2.1, "centre_eV": -1.79, "lower_mark_eV": -4.8, "upper_mark_eV": -0.5}, "Mn 3d": {"electrons_per_atom": 5.5, "centre_eV": -3.04, "lower_mark_eV": -3.4, "upper_mark_eV": -1.2}, "Bi 6s": {"electrons_per_atom": 1.6, "centre_eV": -11.62, "lower_mark_eV": -11.9, "upper_mark_eV": -10.6}, "Bi 6p": {"electrons_per_atom": 3.8, "centre_eV": -3.24, "lower_mark_eV": -4.6, "upper_mark_eV": -1.6}}, "states_at_the_fermi_level_per_eV_per_atom": 0.35, "mean_states_per_eV_per_atom_in_ranges_from_the_fermi_level": {"−1.5 to 0 eV": 0.74, "−0.3 to 0 eV": 0.27, "0 to 0.3 eV": 0.72, "0 to 1.5 eV": 0.96}, "shares_at_the_fermi_level_percent": {"Ho 5d": 82, "Mn 3d": 4, "Bi 6p": 3, "the rest": 11}, "states_at_the_fermi_level_per_eV_per_atom_of_its_element": {"Ho 5d": 0.43, "Mn 3d": 0.11, "Bi 6s": 0.004, "Bi 6p": 0.05}}, "ground_state": {"method": "r²SCAN+rVV10", "program": "our DFT code", "energy_above_hull_meV_per_atom": 0, "magnetic_order_without_4f_moments": "ferrimagnetic"}, "notes_on_the_results": {"notes": ["Within 1.5 eV of the Fermi level the density of states, per eV and atom and averaged over about 0.1 eV, is highest (1.23) at +0.90 eV. Within 1.5 eV of the Fermi level it is lowest (0.26) at −0.20 eV."]}, "run_times": {"this_property": ["Our DFT code, r²SCAN+rVV10 single point with density of states (9 atoms, 200 k-points, 1,500-point k-mesh for the density of states, spin-polarised): 81 s on 16 vCPUs (AMD EPYC)."]}}